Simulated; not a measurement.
{"formula": "AcGaIO6", "space_group": "P312", "property": "a calculation that gave no result", "of": {"calculation": "magnetocrystalline anisotropy", "settings": {"functional": "r2SCAN", "self-consistent": false}}, "method": {"name": "magnetocrystalline anisotropy, for the crystal as relaxed in r²SCAN", "program": "dft"}, "notes": ["The remaining notes are on the crystal's structure and ground state.", "Without a U, r²SCAN can turn an insulating oxide or halide with moments into a metal.", "r²SCAN can give a metal moments that are too large, or that the real one lacks, and can choose the wrong order."], "caution": "The crystal's structure or ground state is in some doubt; see the notes after the results.", "structure": {"cell": {"a": 5.265, "c": 5.423}, "sites": [["Ga", "1a", 0, 0, 0], ["Ac", "1d", "1/3", "2/3", 0.5], ["I", "1e", "2/3", "1/3", 0], ["O", "6l", 0.3318, 0.0438, 0.7931]], "relaxed_in": "r²SCAN", "starting_structure": "a calculated one from the Alexandria database"}, "ground_state": {"method": "r²SCAN", "program": "dft", "energy_above_hull_meV_per_atom": 78, "magnetic_order": "ferromagnetic", "kind_of_order_is_decided_in_this_method": false}, "notes_on_the_results": {"notes": ["The anisotropy is not settled, since the spins' response to spin–orbit coupling could not be solved.", "The remaining notes are on the crystal's structure and ground state.", "The magnetic order is undecided, since a rougher run with opposed spins, which are slight within the atomic spheres, ended near or below parallel spins and wasn't followed up.", "Spin–orbit coupling takes the ground state's density of states at the Fermi level from 0.07 to 0.04 per eV per atom."]}, "run_times": {"this_calculation": ["r²SCAN single point with force-theorem magnetic anisotropy, stopped by an error (9 atoms, 7×7×7 k-mesh, spin-polarised): 45 s on 16 vCPUs (Intel Xeon)."]}}